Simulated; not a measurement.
{"formula": "CuSCN", "space_group": "R3m", "property": "point defect", "of": {"defect": "S on N's site"}, "method": {"name": "r²SCAN supercell at one k-point, searched from several starting structures in PBEsol, corrected for its size, and set against HSE06's band edges", "program": "VASP 6.6.1, with our DFT code for the band edges and the permittivity, and pydefect 0.10.1 for the correction", "known_error": "This sort of defect wasn't checked systematically, but donors' levels deeper than 0.1 eV were 0.4 eV from measured ones on average, and anion vacancies' 0.6 eV; formation energies were 0.5 eV off for Schottky and Frenkel pairs, nearly all in halides, and a like calculation of neutral oxygen vacancies was 0.8 eV off."}, "notes": ["Charges from +1 to −3 were calculated, in a supercell of 48 atoms whose images lie 9.6 Å apart. There, at one mean-value k-point, away from Γ, VASP relaxed 16 defect structures with PBEsol, and then, with r²SCAN, the best at each charge that the defect held. A relaxation stops, often at its first step in the second functional, once it is predicted to gain under 4 meV more in the first or 8 meV in the second, and that gain is counted. One that runs out of steps may have up to 50 meV left. The size correction (after Kumagai and Oba) uses a static permittivity of 4.8 to 6.4 by axis.", "Only the nearest neighbours are listed, so longer bonds may be left out.", "The remaining notes are on the crystal's structure and ground state.", "r²SCAN puts Cu's and Ag's filled d levels too high, so such a compound's gap is typically 0.6 to 1.1 eV too narrow, and can close."], "caution": "Some of these results are doubtful; see the notes after them.", "structure": {"cell": {"a": 3.788, "c": 16.377}, "sites": [["Cu", "3a", 0, 0, 0], ["C", "3a", 0, 0, 0.1862], ["N", "3a", 0, 0, 0.115], ["S", "3a", 0, 0, 0.2876]], "relaxed_in": "r²SCAN", "starting_structure": "a calculated one from the Materials Project"}, "values": {"stable_charges": null, "transition_levels": null, "formation_energy_with_fermi_level_at_valence_band_top_eV": null, "formation_energy_with_fermi_level_in_mid_gap_eV": null}, "ground_state": {"method": "r²SCAN", "program": "our DFT code", "energy_above_hull_meV_per_atom": 286, "magnetic_order": "none"}, "notes_on_the_results": {"notes": ["The band edges are HSE06's, by our DFT code, 3.4 eV apart. Aligned by the mean electrostatic potential, HSE06's valence-band top lies 0.64 eV below r²SCAN's, and its conduction-band bottom 0.37 eV above r²SCAN's, whose gap is 2.41 eV with the supercell's settings. Unless it is said below, a deep level stays put while those edges move, so its depth changes by that edge's shift.", "The defect's levels aren't settled, since at a charge of −2 and −3 the whole cell rearranged. Started from the same rearrangement, the perfect supercell gains nothing that matters in PBEsol, so the rearrangement is the defect's own, and reaches too far for this cell.", "The study goes on without counting those runs of the defect, so none of the numbers below is settled. That leaves no calculated state at a charge of −3, though one there may be stable. It may lie far lower, so any formation energy below may be far too high, and any charge beyond those that were calculated is a guess. As the Fermi level rises through the gap, the defect's charge goes from +1 to 0, then −1, then −2. (+1/0) lies 0.64 eV above the valence-band top and 2.78 eV below the conduction-band bottom. (0/−1) lies 1.64 eV above the valence-band top and 1.78 eV below the conduction-band bottom. (−1/−2) lies 2.72 eV above the valence-band top and 0.70 eV below the conduction-band bottom. At a charge of −2 the hole has a wide orbital made of the band's own states, so that hole's energy is counted from the valence-band top, and moves with it from r²SCAN to HSE06. A missing state could only deepen the donor level.", "At a charge of +1, it has 1 C at 1.54 Å and 1 Cu at 2.28 Å, where N had 1 C at 1.16 Å and 1 Cu at 1.88 Å, and lies 0.8 Å off the site. At a charge of 0, with one unpaired electron and 57% of the atoms' spin on one C, it has 1 C at 1.60 Å and 1 Cu at 2.20 Å, where N had 1 C at 1.16 Å and 1 Cu at 1.88 Å, and lies 0.7 Å off the site. At a charge of −1, it has 1 C at 1.68 Å and 1 Cu at 2.18 Å, where N had 1 C at 1.16 Å and 1 Cu at 1.88 Å, and lies 0.6 Å off the site, and one C atom has moved 0.7 Å off its site. At a charge of −2, with one unpaired electron and 62% of the atoms' spin on one N, two S and four Cu, it has 1 C at 1.82 Å and 1 Cu at 2.18 Å, where N had 1 C at 1.16 Å and 1 Cu at 1.88 Å, and lies 0.4 Å off the site, and 3 C atoms have moved 1.2 to 1.3 Å off their sites.", "Formation energy, not settled: 1.40 eV with the Fermi level in mid-gap (0.83 eV at the valence-band top and −1.02 eV at the conduction-band bottom), with chemical potentials, counted from the elements at 0 K, of 0.00 eV for S and 0.00 eV for N, in equilibrium with elemental S. By these energies the crystal can't form from N₂ at 1000 K and 1 bar (−1.03 eV for N), so, of the growths that its competing phases allow, the one that needs the least of that gas is taken, whether or not it is the best. Under the conditions that favour it least, it costs 0.42 eV more. Where the energy is below zero, the defect would form until it had moved the Fermi level. These energies put the crystal 282 meV per atom above its competing phases of other formulas, so it is taken as level with them, which narrows the chemical potentials' range or fixes them.", "At a charge of 0 the defect can capture an electron from the conduction-band bottom, which frees 1.78 eV. Its luminescence isn't settled, since its levels aren't, so these numbers are only for information. The atoms then move, by 2.6 amu^½ Å in mass-weighted distance, and give 0.70 eV to phonons, so the emission peaks at 1.08 eV. Of that relaxation, 0.07 eV is the correction for the cell's size, mostly for the ions' polarisation beyond it. The motion and its forces are only those within the cell. By the forces that set off that motion, the phonons' mean energy is 56 meV, and so the Huang–Rhys factor is 13. That makes the band 0.47 eV wide at half its height in the cold, and 0.52 eV at 300 K. The two states' parabolas cross 0.41 eV up, which is the classical barrier to capture without light. Any error in HSE06's gap passes into these energies.", "At a charge of −2 and −3 at least one starting structure didn't settle, or rearranged the whole cell, and is left out.", "These further numbers aren't settled. States at a charge of −2 and −3 aren't counted, since the whole cell rearranged. If they are counted, then by r²SCAN's own states, at +1, 0, −1, −2 and −3, (0/−2) lies 1.13 eV above the valence-band top, and (−2/−3) lies 0.14 eV below the conduction-band bottom. The formation energy in mid-gap is then 0.31 eV, under the conditions of growth that favour the defect most."]}, "run_times": {"this_property": ["Our DFT code, r²SCAN single point (4 atoms, 196 k-points): 5 s on 4 vCPUs (Intel Xeon Platinum 8259CL).", "Our DFT code, HSE06 single point with band energies (4 atoms, 196 k-points, bands at 1 k-point): 9 s on 16 vCPUs (AMD EPYC).", "Our DFT code, r²SCAN single point with band energies (4 atoms, 320 k-points, bands at 4 k-points): 3 s on 4 vCPUs (Intel Xeon 6975P-C).", "Our DFT code, r²SCAN DFPT Γ-point phonons, permittivity and Born charges with their ground state (4 atoms, 196 k-points, further k-points of its own for the field's response): 38 s on 4 vCPUs (Intel Xeon Platinum 8259CL).", "pydefect, finite-size charge corrections, 21 runs: 2 to 4 s each on 4 vCPUs, summing to 54 s.", "Its runs, timed or not, include those on the perfect crystal, and any on an element, but not those behind its hull of competing phases."]}}